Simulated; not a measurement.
{"formula": "Pt2Al", "space_group": "Pmma", "property": "orbital make-up of the electronic states", "method": {"name": "r²SCAN, with Löwdin's projections of the states", "program": "our DFT code", "known_error": "In our tests on 61 crystals, our DFT code and VASP agreed within 0.05 eV on a centre and 1 point on a share nine times in ten, but another choice of orbitals often changes a share by 10 to 60% of itself, and typically moves a centre by 0.1 eV, or by 0.3 for an early metal's d and 0.7 for a metal's p."}, "notes": ["Our DFT code projects the states on free atoms' orbitals, made orthogonal by Löwdin's method, and our own script averages over energy, so counts and shares are approximate.", "A shell's centre is the mean energy of the middle 80% of its filled states, over all its element's atoms, and its marks are the means around their 10% and 90% points. Its count includes its share of the bonds, so a formally empty shell has one too.", "Energies are from the Fermi level, and states are counted down to −12 eV, or −17 for Al 3p. A shell may have gaps between its marks, so its centre is a mean and needn't be a level. Weight in a distant band can pull a mark far out, and the centre too.", "Densities of states are of both spins, and are converged to about 5%, except beside narrow peaks and in dips. Those at the Fermi level are averaged over about 0.1 eV, so beside a steep edge they take in its tail.", "The rest of the states lies in shells that aren't named, such as most elements' outer s, or in no orbital, as between the atoms. Most metals' empty p shells aren't projected on, so their neighbours' counts and shares take in part of that weight.", "These states are calculated without spin–orbit coupling, which would split Pt 5d."], "structure": {"cell": {"a": 16.36, "b": 3.924, "c": 5.462}, "sites": [["Pt", "2a", 0, 0, 0], ["Pt", "2f", 0.25, 0.5, 0.2269], ["Pt", "4i", 0.1564, 0, 0.4476], ["Pt", "4i", 0.1676, 0, 0.9437], ["Pt", "4j", 0.0692, 0.5, 0.702], ["Al", "2c", 0, 0, 0.5], ["Al", "2f", 0.25, 0.5, 0.7056], ["Al", "4j", 0.0913, 0.5, 0.1896]], "relaxed_in": "r²SCAN", "starting_structure": "a calculated one from the Materials Project"}, "values": {"filled_shells": {"Pt 5d": {"electrons_per_atom": 9.0, "centre_eV": -3.78, "lower_mark_eV": -6.3, "upper_mark_eV": -1.4}, "Al 3p": {"electrons_per_atom": 2.1, "centre_eV": -5.08, "lower_mark_eV": -8.5, "upper_mark_eV": -1.5}}, "states_at_the_fermi_level_per_eV_per_atom": 0.17, "mean_states_per_eV_per_atom_in_ranges_from_the_fermi_level": {"−1.5 to 0 eV": 0.52, "−0.3 to 0 eV": 0.25, "0 to 0.3 eV": 0.13, "0 to 1.5 eV": 0.28}, "shares_at_the_fermi_level_percent": {"Pt 5d": 76, "Al 3p": 14, "the rest": 10}, "states_at_the_fermi_level_per_eV_per_atom_of_its_element": {"Pt 5d": 0.19, "Al 3p": 0.07}}, "ground_state": {"method": "r²SCAN", "program": "our DFT code", "energy_above_hull_meV_per_atom": 0, "magnetic_order": "none"}, "notes_on_the_results": {"notes": ["Within 1.5 eV of the Fermi level the density of states, per eV and atom and averaged over about 0.1 eV, is highest (0.92) at the lower end of that range. Within 1.5 eV of the Fermi level it is lowest (0.12) at +0.15 eV."]}, "run_times": {"this_property": ["Our DFT code, r²SCAN single point with density of states (24 atoms, 189 k-points, 816-point k-mesh for the density of states): 79 s on 16 vCPUs (AMD EPYC)."]}}